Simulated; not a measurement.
{"formula": "HfZrO4", "space_group": "P-4m2", "property": "point defect", "of": {"defect": "O vacancy", "site": ["O", "2g", 0, 0.5, 0.1951]}, "method": {"name": "r²SCAN supercell at one k-point, searched from several starting structures in PBEsol, corrected for its size, and set against HSE06's band edges", "program": "VASP 6.6.1, with our DFT code for the band edges and the permittivity, and pydefect 0.10.1 for the correction", "known_error": "Seven anion vacancies' levels were 0.6 eV from measured ones on average; formation energies were 0.5 eV off for Schottky and Frenkel pairs, nearly all in halides, and a like calculation of neutral oxygen vacancies was 0.8 eV off."}, "notes": ["The remaining notes are on the crystal's structure and ground state.", "The gap in r²SCAN is typically 20 to 30% too narrow, by our tests."], "caution": "Some of these results are doubtful; see the notes after them.", "structure": {"cell": {"a": 3.589, "c": 5.215}, "sites": [["Hf", "1a", 0, 0, 0], ["Zr", "1c", 0.5, 0.5, 0.5], ["O", "2g", 0, 0.5, 0.1951], ["O", "2g", 0, 0.5, 0.6979]], "relaxed_in": "r²SCAN", "starting_structure": "an ordered model of a disordered alloy, made by putting other elements into a structure from the Materials Project or the Crystallography Open Database and relaxing it with the learned potential PET-OMat"}, "values": {"host_band_gap_eV": 5.96, "stable_charges": [2, 0], "further_charges_may_be_stable": true, "transition_levels": [{"charges": "+2/0", "above_valence_band_eV": 4.61, "below_conduction_band_eV": 1.35}], "formation_energy_with_fermi_level_at_valence_band_top_eV": {"+2": -8.13, "+1": -3.44, "0": 1.09}, "formation_energy_with_fermi_level_in_mid_gap_eV": -2.17, "growth_for_these_energies": {"favours_the_defect": "most", "chemical_potentials_from_elements_at_0_K_eV": {"O": -5.42}, "in_equilibrium_with": ["the phases into which the crystal would decompose, in its place", "solid HfO₂ from the Materials Project", "solid ZrO (structure by analogy)"]}, "opposite_growth": {"chemical_potentials_from_elements_at_0_K_eV": {"O": -1.1}, "in_equilibrium_with": ["the phases into which the crystal would decompose, in its place", "O₂ gas at 1000 K and 1 bar"], "adds_to_formation_energy_eV": 4.32}, "capture_of_a_carrier": {"charge_before": 0, "captures": "hole", "zero_phonon_line_eV": 4.53, "relaxation_energy_eV": 1.17, "mean_phonon_energy_meV": 47, "huang_rhys_factor": 25.2, "classical_barrier_to_nonradiative_capture_eV": 2.39, "emission_peak_if_radiative_eV": 3.35, "emission_width_at_300_K_eV": 0.65}}, "ground_state": {"method": "r²SCAN", "program": "our DFT code", "energy_above_hull_meV_per_atom": 38, "magnetic_order": "none"}, "notes_on_the_results": {"notes": ["Charges from +2 to 0 were calculated, in a supercell of 60 atoms whose images lie 9.6 Å apart. There, at one mean-value k-point, away from Γ, VASP relaxed seven defect structures with PBEsol, and then, with r²SCAN, the best at each charge that the defect held. A relaxation stops, often at its first step in the second functional, once it is predicted to gain under 4 meV more in the first or 8 meV in the second, and that gain is counted. One that runs out of steps may have up to 50 meV left. The size correction (after Kumagai and Oba) uses a static permittivity of 17 to 104 by axis. Of two sites it is on the one that is lowest at a charge of +2, by 0.14 eV in PBEsol. Its other charges were started only there, and on another site its levels may differ.", "Aligned by the mean electrostatic potential, HSE06's valence-band top lies 0.69 eV below r²SCAN's, and its conduction-band bottom 0.43 eV above r²SCAN's, whose gap is 4.84 eV with the supercell's settings. These values leave out spin–orbit coupling, which hardly changes the ground state's gap. Unless it is said below, a deep level stays put while those edges move, so its depth changes by that edge's shift.", "The level (+2/0) takes more than one electron at once, but there the charge +1 lies 0.08 eV higher, so near that a negative U isn't shown.", "At a charge of +2, its 2 nearest Hf (at first 2.06 Å away) move about 0.25 Å outwards, and its 2 nearest Zr (at first 2.40 Å away) move about 0.15 Å outwards. At a charge of 0, its 2 nearest Hf (at first 2.06 Å away) move about 0.1 Å inwards, and its 2 nearest Zr (at first 2.40 Å away) move by under 0.05 Å on average.", "These energies put the crystal 38 meV per atom above its competing phases of other formulas, so it is taken as level with them, which narrows the chemical potentials' range or fixes them.", "At a charge of 0 the defect can capture a hole from the valence-band top, which frees 4.53 eV. The atoms then move, by 4.7 amu^½ Å in mass-weighted distance, and give 1.17 eV to phonons, so the emission peaks at 3.35 eV. Of that relaxation, 0.42 eV is the correction for the cell's size, mostly for the ions' polarisation beyond it. The motion and its forces are only those within the cell. By the forces that set off that motion, the phonons' mean energy is 47 meV, and so the Huang–Rhys factor is 25. That makes the band 0.55 eV wide at half its height in the cold, and 0.65 eV at 300 K. The two states' parabolas cross 2.4 eV up, which is the classical barrier to capture without light. Any error in HSE06's gap passes into these energies. This capture is at the level (+1/0), 4.53 eV above the valence-band top and 1.43 eV below the conduction-band bottom. That isn't among the levels above, since the state at a charge of +1 misses being stable by 0.08 eV where it comes nearest. In that state, with one unpaired electron and 53% of the atoms' spin on two Hf, its 2 nearest Hf (at first 2.06 Å away) move about 0.1 Å outwards, and its 2 nearest Zr (at first 2.40 Å away) move about 0.1 Å outwards. Stiff modes rule the phonons' mean energy, so the Huang–Rhys factor is a lower bound. The hole is taken from its band's edge, though by this method it first traps itself in this crystal, by 0.71 eV, which would lower the zero-phonon line by as much. In our tests in GaN, this method's emission peaks were 0.15 to 0.9 eV too low.", "No run was made at a negative charge, since the search stops where PBEsol shows no level of the defect's own for more electrons, so such a state isn't ruled out.", "O₂ is taken as no richer than at 1000 K and 1 bar, and all else is at 0 K. With the Fermi level less than 4.07 eV above the valence-band top its energy is below zero, so it would form until it had pushed the Fermi level back.", "HSE06 often makes so wide a gap too narrow, by a few tenths of an eV or, in the widest, by over 2 eV, so levels may lie further from one edge or both than is given, and one just inside the true gap may be missed. The edges' error also passes into the formation energies of charged states, and of those with a shallow or localised carrier."]}, "run_times": {"this_property": ["Our DFT code, r²SCAN single point (6 atoms, 150 k-points): 4 s on 4 vCPUs (AMD EPYC).", "Our DFT code, HSE06 single point with band energies (6 atoms, 72 k-points, bands at 2 k-points): 11 s on 16 vCPUs (AMD EPYC).", "Our DFT code, r²SCAN single point with band energies (6 atoms, 256 k-points, bands at 4 k-points): 5 s on 4 vCPUs (AMD EPYC).", "Our DFT code, r²SCAN DFPT Γ-point phonons, permittivity and Born charges with their ground state (6 atoms, 150 k-points, further k-points of its own for the field's response): 18 s on 4 vCPUs (AMD EPYC).", "pydefect, finite-size charge corrections, 9 runs: 2 to 3 s each on 4 vCPUs (AMD EPYC), summing to 22 s.", "Its runs, timed or not, include those on the perfect crystal, and any on an element, but not those behind its hull of competing phases."]}}